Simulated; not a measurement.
{"formula": "CrTiSnO6", "space_group": "P4_2nm", "property": "phonon spectrum", "method": {"name": "harmonic phonons by finite displacements in r²SCAN+U", "program": "Our DFT code for the forces and phonopy 4.13 for the interpolation, with our own scripts for the force constants and sums", "known_error": "In our tests of r²SCAN, 11 of 136 crystals with a measured structure had an imaginary mode, and in 7 crystals whose lowest mode was at 20i to 73i cm⁻¹, VASP's lay within 9 cm⁻¹ of it."}, "notes": ["The force constants are from frozen waves at 6 distinct wavevectors, on a superlattice that is at least 9 Å across.", "The LO–TO splitting is from Born charges and ε∞ found by perturbation theory in our DFT code with PBEsol+U, on the crystal as relaxed in PBEsol+U, with a U of 2.8 eV on Cr, so the longitudinal modes and the highest frequency are less sure than the rest.", "The zone's boundary is listed only where a wave doubles the cell.", "The dispersion's lines are in the reciprocal axes of the conventional cell, and run from Γ up to the wave that doubles the primitive cell. A point with * is interpolated, which is least sure for the lowest branches, and can make a real mode imaginary. At ζ = 0 the longitudinal modes have their shift for that direction. On a superlattice under 10 Å across, a low mode with * can be off by half or more, as one was in our test of HfVGe.", "A negative frequency is an imaginary one.", "The values leave out spin–orbit coupling.", "The remaining notes are on the crystal's structure and ground state.", "r²SCAN+U can choose the wrong magnetic order, or give one to a crystal that really has none."], "caution": "Some of these results are doubtful; see the notes after them.", "values": {"has_imaginary_modes": true, "most_imaginary_frequency_cm-1": -51, "most_imaginary_at": "Z", "highest_frequency_cm-1": 795, "optical_frequencies_at_gamma_cm-1": [8, 8, 133, 133, 140, 152, 152, 165, 230, 233, 233, 257, 257, 257, 271, 295, 309, 309, 333, 335, 335, 341, 360, 368, 368, 387, 387, 396, 409, 409, 418, 428, 472, 472, 479, 479, 495, 515, 515, 526, 570, 570, 585, 602, 622, 622, 676, 707, 714, 752, 792], "frequencies_at_zone_boundary_cm-1": {"Z": [-51, -51, 77, 77, 153, 153, 154, 154, 155, 155, 172, 172, 214, 214, 238, 238, 246, 246, 308, 308, 316, 316, 338, 338, 366, 366, 376, 376, 376, 376, 418, 418, 440, 440, 453, 453, 479, 479, 511, 511, 517, 517, 573, 573, 592, 592, 622, 622, 682, 682, 716, 716, 779, 779], "M": [58, 58, 95, 95, 137, 137, 155, 155, 200, 200, 220, 220, 223, 223, 268, 268, 277, 277, 298, 298, 307, 307, 326, 326, 361, 361, 377, 377, 392, 392, 412, 412, 431, 431, 435, 435, 485, 485, 491, 491, 503, 503, 512, 512, 532, 532, 634, 634, 693, 693, 729, 729, 772, 772], "A": [71, 71, 83, 83, 154, 154, 179, 186, 186, 193, 232, 232, 242, 248, 248, 254, 263, 266, 266, 274, 304, 309, 325, 328, 344, 344, 375, 397, 397, 403, 408, 408, 425, 458, 458, 464, 466, 477, 477, 492, 494, 504, 504, 511, 538, 538, 634, 634, 683, 697, 727, 741, 755, 782], "X": [121, 121, 142, 142, 147, 147, 180, 180, 192, 192, 211, 211, 251, 251, 264, 264, 269, 269, 302, 302, 311, 311, 331, 331, 352, 352, 373, 373, 382, 382, 414, 414, 437, 437, 458, 458, 472, 472, 495, 495, 516, 516, 544, 544, 592, 592, 640, 640, 691, 691, 712, 712, 788, 788], "R": [135, 135, 140, 140, 145, 145, 178, 178, 204, 204, 212, 212, 242, 242, 270, 270, 275, 275, 288, 288, 299, 299, 322, 322, 331, 331, 363, 363, 405, 405, 423, 423, 440, 440, 462, 462, 471, 471, 494, 494, 518, 518, 543, 543, 597, 597, 646, 646, 660, 660, 741, 741, 777, 777]}, "dispersion_cm-1": {"(ζ, 0, 0)": {"ζ = 0": [0, 0, 0, 8, 103, 133, 140, 146, 152, 165, 230, 232, 233, 247, 257, 257, 271, 295, 300, 309, 317, 333, 335, 341, 360, 361, 368, 378, 387, 396, 406, 409, 418, 424, 428, 472, 479, 479, 495, 495, 515, 526, 569, 570, 570, 585, 602, 622, 676, 707, 714, 727, 752, 792], "ζ = 1/4*": [72, 101, 114, 115, 136, 142, 151, 152, 170, 200, 214, 219, 232, 237, 250, 273, 274, 284, 288, 302, 327, 335, 344, 348, 351, 356, 367, 374, 376, 385, 399, 414, 430, 433, 442, 470, 476, 477, 493, 499, 511, 512, 549, 561, 577, 597, 600, 660, 680, 690, 707, 731, 763, 795], "ζ = 1/2": [121, 121, 142, 142, 147, 147, 180, 180, 192, 192, 211, 211, 251, 251, 264, 264, 269, 269, 302, 302, 311, 311, 331, 331, 352, 352, 373, 373, 382, 382, 414, 414, 437, 437, 458, 458, 472, 472, 495, 495, 516, 516, 544, 544, 592, 592, 640, 640, 691, 691, 712, 712, 788, 788]}, "(ζ, ζ, 0)": {"ζ = 0": [0, 0, 0, 8, 103, 133, 140, 146, 152, 165, 230, 232, 233, 247, 257, 257, 271, 295, 300, 309, 317, 333, 335, 341, 360, 361, 368, 378, 387, 396, 406, 409, 418, 424, 428, 472, 479, 479, 495, 495, 515, 526, 569, 570, 570, 585, 602, 622, 676, 707, 714, 727, 752, 792], "ζ = 1/4*": [76, 98, 99, 136, 144, 150, 151, 176, 182, 205, 206, 213, 231, 237, 255, 259, 269, 287, 287, 299, 313, 324, 334, 351, 356, 361, 367, 371, 374, 402, 408, 410, 431, 437, 439, 457, 473, 488, 489, 497, 497, 523, 532, 549, 557, 584, 627, 636, 680, 697, 712, 741, 768, 792], "ζ = 1/2": [58, 58, 95, 95, 137, 137, 155, 155, 200, 200, 220, 220, 223, 223, 268, 268, 277, 277, 298, 298, 307, 307, 326, 326, 361, 361, 377, 377, 392, 392, 412, 412, 431, 431, 435, 435, 485, 485, 491, 491, 503, 503, 512, 512, 532, 532, 634, 634, 693, 693, 729, 729, 772, 772]}, "(0, 0, ζ)": {"ζ = 0": [0, 0, 0, 8, 8, 133, 133, 140, 152, 152, 165, 230, 233, 233, 257, 257, 257, 271, 297, 309, 309, 333, 335, 335, 360, 368, 368, 380, 387, 387, 396, 409, 409, 428, 472, 472, 479, 479, 495, 515, 515, 526, 570, 570, 583, 602, 622, 622, 676, 677, 707, 720, 754, 792], "ζ = 1/4*": [-46, -46, 65, 65, 81, 134, 134, 148, 160, 160, 178, 204, 225, 225, 239, 251, 251, 277, 283, 309, 309, 337, 337, 345, 354, 366, 366, 381, 381, 382, 405, 424, 424, 426, 465, 465, 480, 480, 500, 516, 516, 521, 571, 572, 585, 598, 622, 622, 676, 683, 714, 714, 764, 789], "ζ = 1/2": [-51, -51, 77, 77, 153, 153, 154, 154, 155, 155, 172, 172, 214, 214, 238, 238, 246, 246, 308, 308, 316, 316, 338, 338, 366, 366, 376, 376, 376, 376, 418, 418, 440, 440, 453, 453, 479, 479, 511, 511, 517, 517, 573, 573, 592, 592, 622, 622, 682, 682, 716, 716, 779, 779]}}, "density_of_states": {"bin_width_cm-1": 40, "percent_of_modes": [0, 1, 4, 8, 5, 8, 7, 8, 8, 6, 8, 7, 8, 4, 3, 3, 2, 4, 3, 4], "percent_imaginary": 0.1}, "mean_frequency_cm-1": null, "zero_point_energy_meV_per_atom": null, "vibrational_entropy_J_per_K_mol_atoms": null, "isochoric_heat_capacity_J_per_K_mol_atoms": null}, "structure": {"cell": {"a": 4.584, "c": 9.134}, "sites": [["Cr", "2a", 0, 0, 0], ["Ti", "2a", 0, 0, 0.3295], ["Sn", "2a", 0, 0, 0.6675], ["O", "4c", 0.1868, 0.1868, 0.166], ["O", "4c", 0.1991, 0.1991, 0.8433], ["O", "4c", 0.2078, 0.2078, 0.4952]], "relaxed_in": "r²SCAN+U (U = 1 eV on Cr and 1.4 eV on Ti)", "starting_structure": "a calculated one from the Alexandria database"}, "ground_state": {"method": "r²SCAN+U", "program": "our DFT code", "energy_above_hull_meV_per_atom": 67, "magnetic_order": "ferromagnetic", "kind_of_order_is_decided_in_this_method": false}, "notes_on_the_results": {"notes": ["There are imaginary modes at 1 of the 6 wavevectors that were calculated. The lowest calculated mode is 51i cm⁻¹ at Z. It has 32% of its kinetic energy on Ti, 27% on Sn, 26% on O and 15% on Cr, and moves the atoms mostly perpendicular to c. Ti moves furthest. So the crystal would distort at 0 K, unless zero-point motion prevents it. Heat can make such a structure stable, which harmonic phonons can't show.", "The optical frequencies at Γ are without the shift of the longitudinal modes, which takes none above the highest.", "The sums over the modes don't count as values, since they need every mode to be real. With every imaginary mode taken as a real one of the same size, the sums over the zone give a mean frequency of 388 cm⁻¹, a zero-point energy of 72.1 meV per atom, and at 298 K an entropy of 16.5 and a heat capacity of 18.4 J/(K·mol of atoms). The lowest gap in the spectrum runs from 745 to 752 cm⁻¹.", "The forces are those of its calculated ferromagnetic order at 0 K.", "The remaining notes are on the crystal's structure and ground state.", "The magnetic order is undecided, since the lowest states are too close to rank with confidence.", "The gap depends on the order: in r²SCAN+U and on the same k-points, another state, with opposed spins and no net moment, has a gap that is 0.28 eV wider.", "In our tests on oxides of tetravalent or pentavalent Cr, so narrow a gap in r²SCAN with a U was typically a quarter of HSE06's. So it may be several times too narrow, though the only one that we could set against measurement was too wide."]}, "run_times": {"this_property": ["Our DFT code, r²SCAN+U single point, 74 runs (spin-polarised): from 30 s (18 atoms, 512 k-points) to 5.4 min (36 atoms, 256 k-points) on 16 vCPUs (AMD EPYC), summing to 4.5 h.", "Our DFT code, PBEsol+U single point, 10 runs (18 atoms, spin-polarised): from 9 s (32 k-points, light settings) to 37 s (75 k-points) on 4 vCPUs (AMD EPYC), summing to 3.0 min.", "Our DFT code, PBEsol+U search for the lowest filling of the orbitals, 2 runs (18 atoms, 18 k-points, spin-polarised, light settings): 7 to 47 s each on 4 vCPUs (AMD EPYC).", "Our DFT code, PBEsol+U relaxation (18 atoms, 100 k-points, spin-polarised, 5 steps): 13 s on 16 vCPUs (AMD EPYC).", "Our DFT code, PBEsol+U single point with band energies (18 atoms, 192 k-points, bands at 73 k-points, spin-polarised): 20 s on 16 vCPUs (AMD EPYC).", "Our DFT code, PBEsol+U single point with band energies, 2 runs (18 atoms, 192 k-points, bands at 6 k-points, spin-polarised): 24 to 26 s each on 4 vCPUs (AMD EPYC).", "Our DFT code, PBEsol+U DFPT permittivity and Born charges with their ground state (18 atoms, 192 k-points, further k-points of its own for the field's response, spin-polarised): 70 s on 16 vCPUs (AMD EPYC).", "phonopy, phonon spectrum and thermal properties from given force constants (18 atoms): 2 s on 4 vCPUs (AMD EPYC).", "phonopy, phonon density of states from given force constants (18 atoms): 2 s on 4 vCPUs (AMD EPYC).", "phonopy, phonon dispersion from given force constants (18 atoms): 1 s on 4 vCPUs (AMD EPYC).", "Together these used 73 vCPU-hours."]}}